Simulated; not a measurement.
{"formula": "C13H11AgClN3", "space_group": "P-1", "property": "relaxed structure and formation energy", "method": {"name": "r²SCAN+rVV10", "program": "dft", "known_error": "On molecular and organic crystals with hydrogen in our tests, none with a Hubbard U, it put 14 formation energies 0.1 eV per atom below their measured enthalpies, and made volumes 5% too small, on average. Its competing phases and elements may have used any of our builds. Put on one zero, their energies agreed within 0.13 meV per atom in nine of ten, but about one magnetic run in fifty ended in another state."}, "notes": ["The hull is built from a list of measured and predicted phases of these elements, in the same method. Most of those were relaxed by a learned potential and then loosely by DFT, which in a few left the potential's cell as it was.", "In our tests the cohesive energies of 22 transition metals missed by 0.4 eV per atom on average, and a compound carries its elements' errors in proportion.", "The formation energy leaves out zero-point energy, which matters with so much hydrogen.", "The cohesive energy is relative to free atoms, and not to free molecules.", "An organic compound can lie far above the hull and still keep, since its bonds change only over high barriers.", "The groups are judged by their atoms' distances, and leave out bonds to metals.", "A label such as C1 counts that element's sites, in the structure's order.", "The formation energy is relative to fcc Ag, graphite, N₂ molecules, H₂ molecules and Cl₂ molecules.", "Our list of phases has no other structure of this formula, so none was compared.", "r²SCAN+rVV10 puts Cu's and Ag's filled d levels too high, so such a compound's gap is typically 0.6 to 1.1 eV too narrow, and can close."], "caution": "Some of these results are doubtful; see the notes after them.", "structure": {"cell": {"a": 7.319, "b": 8.739, "c": 9.908, "alpha": 80.03, "beta": 72.56, "gamma": 86.67}, "sites": [["Ag", "2i", 0.1154, 0.1346, 0.099], ["C", "2i", 0.0057, 0.7478, 0.4772], ["C", "2i", 0.0985, 0.2063, 0.2911], ["C", "2i", 0.1412, 0.7612, 0.3398], ["C", "2i", 0.1733, 0.3163, 0.4627], ["C", "2i", 0.2173, 0.8899, 0.5588], ["C", "2i", 0.2385, 0.6157, 0.9737], ["C", "2i", 0.2872, 0.3937, 0.5319], ["C", "2i", 0.3076, 0.8382, 0.3145], ["C", "2i", 0.3354, 0.7539, 0.9533], ["C", "2i", 0.3449, 0.9031, 0.4263], ["C", "2i", 0.3241, 0.5038, 0.8905], ["C", "2i", 0.4151, 0.323, 0.2219], ["C", "2i", 0.4981, 0.4657, 0.2098], ["N", "2i", 0.0471, 0.8134, 0.5848], ["N", "2i", 0.2319, 0.2853, 0.3229], ["N", "2i", 0.5059, 0.7853, 0.8568], ["H", "2i", 0.1066, 0.7126, 0.2573], ["H", "2i", 0.0996, 0.5969, 0.0533], ["H", "2i", 0.231, 0.3603, 0.6478], ["H", "2i", 0.2722, 0.8453, 0.0146], ["H", "2i", 0.2326, 0.9371, 0.6491], ["H", "2i", 0.2825, 0.5204, 0.5054], ["H", "2i", 0.2566, 0.3926, 0.9036], ["H", "2i", 0.4251, 0.5519, 0.2735], ["H", "2i", 0.4145, 0.8529, 0.2104], ["H", "2i", 0.4371, 0.3569, 0.5006], ["H", "2i", 0.4776, 0.9643, 0.4034], ["Cl", "2i", 0.1717, 0.1176, 0.8517]], "relaxed_in": "r²SCAN+rVV10", "before_relaxation": {"source": "a measured one from the Crystallography Open Database", "space_group": "P-1", "cell": {"a": 7.46, "b": 9.046, "c": 9.952, "alpha": 83.31, "beta": 72.45, "gamma": 87.19}, "sites": [["Ag", "2i", 0.1185, 0.1333, 0.099], ["C", "2i", 0.0033, 0.747, 0.4755], ["C", "2i", 0.1052, 0.2007, 0.2948], ["C", "2i", 0.1416, 0.7524, 0.3426], ["C", "2i", 0.1703, 0.3144, 0.468], ["C", "2i", 0.208, 0.8883, 0.5601], ["C", "2i", 0.2604, 0.5872, 0.9557], ["C", "2i", 0.2777, 0.3966, 0.5386], ["C", "2i", 0.3038, 0.8222, 0.3211], ["C", "2i", 0.3101, 0.7326, 0.9449], ["C", "2i", 0.335, 0.8917, 0.4338], ["C", "2i", 0.3803, 0.4943, 0.869], ["C", "2i", 0.4101, 0.3225, 0.2301], ["C", "2i", 0.4555, 0.4621, 0.2225], ["N", "2i", 0.0388, 0.8153, 0.5843], ["N", "2i", 0.2326, 0.2801, 0.3294], ["N", "2i", 0.4783, 0.7821, 0.8494], ["H", "2i", 0.1203, 0.7074, 0.2696], ["H", "2i", 0.1483, 0.5523, 0.0201], ["H", "2i", 0.2262, 0.3765, 0.6396], ["H", "2i", 0.2307, 0.7983, 0.0017], ["H", "2i", 0.2314, 0.9341, 0.6319], ["H", "2i", 0.269, 0.5015, 0.5115], ["H", "2i", 0.3453, 0.396, 0.8743], ["H", "2i", 0.3761, 0.5282, 0.2788], ["H", "2i", 0.3954, 0.8254, 0.2335], ["H", "2i", 0.4071, 0.365, 0.5103], ["H", "2i", 0.4474, 0.9407, 0.418], ["Cl", "2i", 0.1807, 0.1116, 0.8553]]}}, "values": {"formation_energy_eV_per_atom": -0.003, "energy_above_hull_meV_per_atom": 255, "cohesive_energy_eV_per_atom": 5.0, "band_gap_eV": 2.43, "gap_is_direct": false, "least_direct_gap_eV": 2.49, "density_g_per_cm3": 1.97, "volume_Å3_per_atom": 10.27, "magnetic_order": "none", "covalent_groups_of_non_metals_per_formula_unit": {"C13H11N3": 1}, "dimensions_of_bonding": 0, "is_polar": false, "nearest_neighbours_Å": {"C–H": 1.08, "C–N": 1.33, "C–C": 1.35, "Ag–C": 2.07, "Ag–Cl": 2.39}, "neighbours": {"Ag": "1 C at 2.07 Å and 2 Cl at 2.39 and 3.01 Å [AgCCl₂, flat, with angles of 84, 110 and 165°]", "C1 and C4": "2 C at 1.37 to 1.48 Å and 1 N at 1.39 to 1.41 Å", "C2": "2 N at 1.36 and 1.37 Å (103° apart) and 1 Ag at 2.07 Å", "C3, C6, C8, C10, C11 and C13": "1 H at 1.08 to 1.09 Å and 2 C at 1.35 to 1.43 Å (C–C–C 118 to 121°)", "C5 and C9": "1 H at 1.08 to 1.09 Å, 1 C at 1.35 to 1.39 Å and 1 N at 1.33 to 1.38 Å (C–C–N 119 to 123°)", "C7": "3 H at 1.09 Å and 1 C at 1.48 Å", "C12": "2 N at 1.33 and 1.43 Å and 1 C at 1.39 Å", "N1 and N2": "3 C at 1.36 to 1.43 Å", "N3": "2 C at 1.33 Å (117° apart)", "H1, H2, H3, H4, H5, H6, H7, H8, H9, H10 and H11": "1 C at 1.08 to 1.09 Å", "Cl": "2 Ag at 2.39 and 3.01 Å (96° apart)"}, "shortest_distances_of_other_pairs_Å": {"Ag–N": 3.07}, "lowest_mixture_of_other_formulas": [{"formula": "C", "share_of_atoms": 0.44}, {"formula": "NH3", "space_group": "P2_13", "share_of_atoms": 0.276, "formation_energy_eV_per_atom": -0.365, "structure_is_from": "the Materials Project"}, {"formula": "NH4Cl", "space_group": "P-43m", "share_of_atoms": 0.207, "formation_energy_eV_per_atom": -0.706, "structure_is_from": "the Materials Project"}, {"formula": "CH4", "space_group": "I-43m", "share_of_atoms": 0.043, "formation_energy_eV_per_atom": -0.258, "structure_is_from": "the Materials Project"}, {"formula": "Ag", "share_of_atoms": 0.035}], "energy_above_that_mixture_meV_per_atom": 255}, "measured": ["Measured at an unlisted temperature: a = 7.460 Å, b = 9.046 Å, c = 9.952 Å, α = 83.31°, β = 72.45° and γ = 87.19° (Dinda et al., RSC Adv., 2014; COD 7218834). The relaxed volume is 6.4% smaller. In the measured cell, the relaxed fractional coordinates put the farthest atom 0.64 Å from its measured place. One C atom's nearest C in the measured crystal lies at 1.31 Å, and in the relaxed one those two lie 1.39 Å apart. Either the calculation or the measurement may be at fault, since published coordinates are often much less sure than the cell."], "notes_on_the_results": {"notes": ["DFT reaches this structure both by itself and after a learned potential has taken the relaxation's first steps. No distortion of lower symmetry was looked for, except any that an order of spins or orbitals brings, so the crystal may be unstable against one.", "The crystal's relaxation moved far from the starting structure.", "Its volume ends 6% smaller than in the measured structure from which it began. The calculation leaves out thermal and zero-point expansion.", "The strongest bonds, judged by their lengths, form separate Ag₂C₂₆N₆H₂₂Cl₂ groups, and the shortest contact between those is H–H at 2.22 Å. Between atoms other than H it is C–Cl at 3.40 Å.", "No moments survive from a start with parallel spins.", "The band gap is indirect, from the zone-boundary point k = (0.5, 0, 0) to Γ. The least direct gap lies at the zone-boundary point k = (0.5, 0, 0.5). Here k is in the reciprocal axes of the conventional cell."]}, "run_times": {"relaxation_and_ground_state": ["The learned potential PET-MAD, first guess at the structure, which DFT may not use (58 atoms): 32 s on 4 vCPUs (Intel Xeon).", "r²SCAN+rVV10 single point, 2 runs (58 atoms, 18 k-points, spin-polarised): 15 to 16 s each on 16 vCPUs (AMD EPYC).", "r²SCAN+rVV10 relaxation, 5 runs (58 atoms): from 16 s (18 k-points, 2 steps) to 40 s (18 k-points, 14 steps) on 16 vCPUs, summing to 2.4 min.", "r²SCAN+rVV10 single point with band energies, 3 runs (58 atoms, 18 k-points): from 12 s (bands at 37 k-points) to 27 s (bands at 77 k-points) on 16 vCPUs, summing to 51 s.", "Together these used 62 vCPU-minutes."]}}